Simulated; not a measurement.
{"formula": "BaLa3Mn4O10", "space_group": "Cc", "property": "orbital make-up of the electronic states", "method": {"name": "r²SCAN+U (U = 1.7 eV on Mn), with Löwdin's projections of the states", "program": "our DFT code", "known_error": "In our tests on eleven compounds of Cr to Ni, VASP's U, which acts on other orbitals than our DFT code's, gave the d states 1 to 9 points more of the valence edge, in one made the lowest empty state another band's, and moved the d states' centre up by up to 0.4 eV and the anion's p down by up to 0.6 in the five where those were compared, while another choice of orbitals often changes a share by 10 to 60% of itself."}, "notes": ["Our DFT code projects the states on free atoms' orbitals, made orthogonal by Löwdin's method, and our own script averages over energy, so counts and shares are approximate.", "A shell's centre is the mean energy of the middle 80% of its filled states, over all its element's atoms, and its marks are the means around their 10% and 90% points. Its count includes its share of the bonds, so a formally empty shell has one too.", "What a shell has below the lowest energy that is counted, as in the 2s bands of N, O and F, is left out, so its count can be short.", "Energies are from the valence-band top, and states are counted down to −12 eV, or −17 for Ba 5p. A shell may have gaps between its marks, so its centre is a mean and needn't be a level. Weight in a distant band can pull a mark far out, and the centre too.", "The U lowers the filled states of the shell that it acts on and raises the empty ones, so these figures depend on its size.", "The shares of the highest filled and the lowest empty state are means over any states that are degenerate with them. Those within 0.3 eV can differ, since a flatter band nearby can outweigh that state.", "The rest of the states lies in shells that aren't named, such as most elements' outer s, or in no orbital, as between the atoms. Most metals' empty p shells aren't projected on, so their neighbours' counts and shares take in part of that weight.", "The empty d shell of Ba is projected on for the shares, and not for the counts.", "The d shells of Ba and La are wide enough to take in part of the neighbours' states, so their weight in the filled states can be too high.", "The f shell of La is empty in the free atom, so its count is mixed in from other states, and its weight in the filled states depends much on the projection.", "These states are calculated without spin–orbit coupling, which would split Ba 5p.", "The remaining notes are on the crystal's structure and ground state.", "In our tests on oxides, the gap in r²SCAN with a U missed measured ones by 0.5 eV on average, and was about as often too wide as too narrow.", "r²SCAN+U can choose the wrong magnetic order, or give one to a crystal that really has none."], "caution": "The crystal's structure or ground state is in some doubt; see the notes after the results.", "values": {"filled_shells": {"Ba 5p": {"electrons_per_atom": 5.9, "centre_eV": -12.44, "lower_mark_eV": -12.6, "upper_mark_eV": -11.1}, "La 5d": {"electrons_per_atom": 1.2, "centre_eV": -4.37, "lower_mark_eV": -5.8, "upper_mark_eV": -2.5}, "La 4f": {"electrons_per_atom": 0.2, "centre_eV": -3.44, "lower_mark_eV": -5.3, "upper_mark_eV": -1.7}, "Mn 3d": {"electrons_per_atom": 5.1, "centre_eV": -3.65, "lower_mark_eV": -5.8, "upper_mark_eV": -1.4}, "O 2p": {"electrons_per_atom": 5.0, "centre_eV": -3.95, "lower_mark_eV": -5.7, "upper_mark_eV": -2.1}}, "shares_within_0.3_eV_of_the_valence_band_top_percent": {"Mn 3d": 51, "O 2p": 40, "La 5d": 1, "La 4f": 1, "the rest": 7}, "shares_within_0.3_eV_of_the_conduction_band_bottom_percent": {"Mn 3d": 50, "O 2p": 37, "La 4f": 2, "La 5d": 1, "the rest": 10}, "shares_of_the_highest_filled_state_percent": {"Mn 3d": 49, "O 2p": 46, "the rest": 4}, "shares_of_the_lowest_empty_state_percent": {"Mn 3d": 49, "O 2p": 35, "La 4f": 2, "La 5d": 1, "the rest": 13}}, "structure": {"cell": {"a": 17.294, "b": 5.605, "c": 11.404, "beta": 109.13}, "sites": [["Ba", "4a", -0.001, 0.0062, 0], ["La", "4a", 0.0027, 0.4819, 0.7629], ["La", "4a", 0.2249, 0.4899, 0.3583], ["La", "4a", 0.2279, 0.0195, 0.1266], ["Mn", "4a", 0.1157, 0.0027, 0.3127], ["Mn", "4a", 0.1178, 0.4947, 0.5636], ["Mn", "4a", 0.3638, 0.0345, 0.9594], ["Mn", "4a", 0.3657, 0.469, 0.6613], ["O", "4a", 0.1013, 0.2757, 0.1825], ["O", "4a", 0.1196, 0.2526, 0.6851], ["O", "4a", 0.133, 0.2549, 0.4508], ["O", "4a", 0.1327, 0.2608, 0.9492], ["O", "4a", 0.251, 0.0421, 0.3438], ["O", "4a", 0.2557, 0.4538, 0.1699], ["O", "4a", 0.3511, 0.3907, 0.9887], ["O", "4a", 0.3663, 0.0975, 0.6343], ["O", "4a", 0.4773, -0.0057, 0.4502], ["O", "4a", 0.4823, 0.4425, 0.2567]], "relaxed_in": "r²SCAN+U (U = 1.7 eV on Mn)", "starting_structure": "a calculated one from the Materials Project"}, "ground_state": {"method": "r²SCAN+U", "program": "our DFT code", "energy_above_hull_meV_per_atom": 34, "magnetic_order": "antiferromagnetic", "kind_of_order_is_decided_in_this_method": false}, "notes_on_the_results": {"notes": ["The highest energy at which Ba 5p holds most of the states is −12.24 eV, and the next band begins 4.90 eV above that.", "The remaining notes are on the crystal's structure and ground state.", "The magnetic order is undecided, since the lowest states are too close to rank with confidence.", "The electrons with a U may settle in several states, and this is the lowest that a search found in this cell."]}, "run_times": {"this_property": ["Our DFT code, r²SCAN+U single point with density of states, 2 runs (72 atoms, 45 k-points, 240-point k-mesh for the density of states, spin-polarised): 95 min to 1.7 h each on 16 vCPUs (Intel Xeon).", "Of these, the runs added for the analysis of the shells (methods run: r²SCAN+U) used 25 vCPU-hours.", "Of these, the runs added for the analysis of the band edges (methods run: r²SCAN+U) used 27 vCPU-hours.", "A calculation may also rest on runs that weren't added for it."]}}